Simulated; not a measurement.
{"formula": "Ir2PtGe4", "space_group": "C2/m", "property": "relaxed structure and formation energy", "method": {"name": "r²SCAN", "program": "our DFT code", "known_error": "On alloys and other crystals with few anions or none in our tests, it missed measured formation enthalpies by 0.05 eV per atom and volumes by 1.5% on average. Its competing phases and elements may have used any of our builds. Put on one zero, their energies agreed within 0.13 meV per atom in nine of ten, but about one magnetic run in fifty ended in another state."}, "notes": ["A learned potential took the relaxation's first steps, and DFT finished it. No distortion of lower symmetry was looked for, except any that an order of spins or orbitals brings, so the crystal may be unstable against one.", "The values with spin–orbit coupling rest on a further run, with no atom moved. All the others leave it out. In our tests on six compounds, our DFT code and VASP differed by 0.01 eV per atom on average in the coupling's effect on the formation energy.", "The hull is built from a list of measured and predicted phases of these elements, in the same method. Most of those were relaxed by a learned potential and then loosely by DFT, which in a few left the potential's cell as it was.", "In our tests the cohesive energies of 22 transition metals missed by 0.4 eV per atom on average, and a compound carries its elements' errors in proportion.", "The states at the Fermi level are averaged over about 0.1 eV.", "A label such as Ge1 counts that element's sites, in the structure's order.", "The formation energy is relative to fcc Ir, fcc Pt and diamond Ge.", "Our list of phases has no other structure of this formula, so none was compared."], "values": {"formation_energy_eV_per_atom": -0.319, "energy_above_hull_meV_per_atom": 56, "cohesive_energy_eV_per_atom": 5.38, "band_gap_eV": 0.0, "states_at_fermi_level_per_eV_per_atom": 0.26, "unenhanced_sommerfeld_coefficient_mJ_per_K2_per_mol_of_atoms": 0.61, "density_g_per_cm3": 11.54, "volume_Å3_per_atom": 17.88, "magnetic_order": "none", "formation_energy_with_spin_orbit_eV_per_atom": -0.302, "band_gap_with_spin_orbit_eV": 0.0, "states_at_fermi_level_with_spin_orbit_per_eV_per_atom": 0.25, "dimensions_of_bonding": 3, "is_polar": false, "nearest_neighbours_Å": {"Ir–Ge": 2.37, "Pt–Ge": 2.52}, "neighbours": {"Ir": "6 Ge at 2.37 to 2.61 Å, 1 Pt at 2.89 Å and 2 Ir at 3.06 Å", "Pt": "6 Ge at 2.52 Å and 2 Ir at 2.89 Å", "Ge1": "3 Ir (2 at 2.46 and 1 at 2.59 Å), 1 Pt at 2.52 Å and 2 Ge at 2.84 Å", "Ge2": "3 Ir (1 at 2.37 and 2 at 2.61 Å) and 2 Pt at 2.52 Å"}, "shortest_distances_of_other_pairs_Å": {"Pt–Pt": 3.65}, "lowest_mixture_of_other_formulas": [{"formula": "IrPtGe2", "space_group": "Pmc2_1", "share_of_atoms": 0.571, "formation_energy_eV_per_atom": -0.457, "structure_is_from": "OQMD"}, {"formula": "Ir4Ge5", "space_group": "P-4c2", "share_of_atoms": 0.321, "formation_energy_eV_per_atom": -0.355, "structure_is_from": "the Materials Project"}, {"formula": "Ge", "share_of_atoms": 0.107}], "energy_above_that_mixture_meV_per_atom": 56}, "structure": {"cell": {"a": 12.136, "b": 3.653, "c": 6.195, "beta": 114.26}, "sites": [["Ir", "4i", 0.2546, 0, 0.3061], ["Pt", "2a", 0, 0, 0], ["Ge", "4i", 0.163, 0, 0.848], ["Ge", "4i", 0.4005, 0, 0.7042]], "relaxed_in": "r²SCAN", "before_relaxation": {"source": "a calculated one from the Alexandria database", "space_group": "C2/m", "cell": {"a": 12.247, "b": 3.687, "c": 6.246, "beta": 114.11}, "sites": [["Ir", "4i", 0.2539, 0, 0.306], ["Pt", "2a", 0, 0, 0], ["Ge", "4i", 0.1631, 0, 0.8476], ["Ge", "4i", 0.401, 0, 0.7039]]}}, "notes_on_the_results": {"notes": ["No lower state came from starting with parallel spins."]}, "run_times": {"relaxation_and_ground_state": ["The learned potential PET-MAD, first guess at the structure, which DFT may not use (7 atoms): 11 s on 4 vCPUs (Intel Xeon).", "Our DFT code, r²SCAN single point, 4 runs (7 atoms): from 10 s (288 k-points, light settings) to 22 s (288 k-points, spin-polarised, light settings) on 4 vCPUs, summing to 62 s.", "Our DFT code, r²SCAN single point (7 atoms, 768 k-points): 8 s on 16 vCPUs (AMD EPYC).", "Our DFT code, r²SCAN relaxation (7 atoms, 324 k-points, 8 steps): 10 s on 16 vCPUs (AMD EPYC).", "Our DFT code, r²SCAN single point with band energies (7 atoms, 384 k-points, bands at 465 k-points): 14 s on 16 vCPUs (AMD EPYC).", "Our DFT code, r²SCAN single point with density of states (7 atoms, 225 k-points, 1,800-point k-mesh for the density of states): 10 s on 16 vCPUs (AMD EPYC).", "Our DFT code, r²SCAN+SOC single point with density of states (7 atoms, 225 k-points, 1,800-point k-mesh for the density of states): 31 s on 16 vCPUs (AMD EPYC).", "Together these used 24 vCPU-minutes."]}}